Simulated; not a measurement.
{"formula": "SrMoO4", "space_group": "I4_1/a", "property": "relaxed structure and ground state", "method": {"name": "r²SCAN+rVV10", "program": "dft", "in_general": "The crystal is relaxed with density functional theory in a plane-wave PAW code, using r²SCAN+rVV10, with spin. That is r²SCAN, a meta-GGA functional, with the nonlocal rVV10 term for dispersion forces. DFT starts from a learned potential's guess (PET-MAD or PET-OMat) where that lies near the starting structure, and from the starting structure too where the guess goes far. A few collinear magnetic orders are tried wherever a moment survives, and the relaxation keeps the starting symmetry unless such an order lowers it. All this is at 0 K, for perfectly ordered crystals, without zero-point energy, spin–orbit coupling or a Hubbard U."}, "structure": {"origin_choice": 2, "cell": {"a": 5.385, "c": 11.894}, "sites": [["Sr", "4a", 0, 0.25, 0.125], ["Mo", "4b", 0, 0.25, 0.625], ["O", "16f", 0.1404, 0.0138, 0.7072]], "relaxed_in": "r²SCAN+rVV10", "starting_structure": "a measured one from the Crystallography Open Database", "before_relaxation": {"space_group": "I4_1/a", "origin_choice": 2, "cell": {"a": 5.395, "c": 12.026}, "sites": [["Sr", "4a", 0, 0.25, 0.125], ["Mo", "4b", 0, 0.25, 0.625], ["O", "16f", 0.1354, 0.0127, 0.7067]]}}, "values": {"volume_Å3_per_atom": 14.37, "density_g_per_cm3": 4.77, "formation_energy_eV_per_atom": -2.807, "cohesive_energy_eV_per_atom": 6.03, "band_gap_eV": 4.14, "least_direct_gap_eV": 4.14, "magnetic_order": "none"}, "measured": ["Measured at an unlisted temperature: a = 5.395 Å and c = 12.026 Å (Bernuy-Lopez et al., Chemistry of Materials, 2007; COD 4001303). The relaxed volume is 1.5% smaller. In the measured cell, the relaxed fractional coordinates put every atom within 0.03 Å of its measured place."], "notes_on_the_results": {"notes": ["Relaxed SrMoO₄: space group I4_1/a, 12 atoms in the primitive cell, 14.37 Å³ per atom, 4.77 g/cm³", "Neighbours: Sr has 8 O (4 at 2.56 and 4 at 2.59 Å) [SrO₈ triangular dodecahedron]. Mo has 4 O at 1.77 Å [MoO₄ tetrahedron]. O has 1 Mo at 1.77 Å and 2 Sr at 2.56 and 2.59 Å. The shortest Sr–Mo distance is 3.81 Å.", "Formation energy: −2.807 eV per atom, from fcc Sr (space group Fm-3m, ferromagnetic in r²SCAN+rVV10, unlike the real metal; the moments lower it by about 8 meV per atom), bcc Mo (space group Im-3m) and O₂ molecules.", "Magnetism: no moments survive from a start with parallel spins.", "Band gap (r²SCAN+rVV10): 4.14 eV, direct, at Γ."]}, "run_times": {"this_calculation": ["r²SCAN+rVV10 single point, 2 runs (12 atoms): 9 s (245 k-points) and 21 s (75 k-points, spin-polarised) on 4 vCPUs (Intel Xeon).", "r²SCAN+rVV10 relaxation (12 atoms, 75 k-points, 7 steps): 30 s on 16 vCPUs (AMD EPYC).", "r²SCAN+rVV10 single point with band energies, 2 runs (12 atoms, 75 k-points): 7 s (bands at 3 k-points) and 10 s (bands at 49 k-points) on 4 vCPUs (Intel Xeon).", "Together these used 11 vCPU-minutes."]}}